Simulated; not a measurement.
{"reaction": "W(CO)5(N2) → W(CO)5 + N2", "what": "Loss of N2 from pentacarbonyl(dinitrogen)tungsten as a neutral molecule, in the gas", "ligands": {"CO": "carbonyl", "N2": "dinitrogen"}, "about": "Each species is calculated as one uncharged molecule in vacuum, in its lowest form found, whatever its form in a real solid, liquid or vapour. Molecules are chosen to fill series, and some have never been made.", "series": ["Loss of N2 from M(CO)5(N2) as a neutral molecule, in the gas", "Loss of L from W(CO)5L as a neutral molecule, in the gas"], "method": {"program": "The DFT code, in Gaussian basis sets, with all electrons and scalar relativity (X2C).", "structures": "Shapes, conformers and spins were searched with the learned potential OrbMol-v2. The lowest few of each spin were then relaxed in PBE0-D3(BJ), which also gave the harmonic vibrations. That used x2c-TZVPPall on C and H, and the energies' basis on other atoms.", "energies": "Single points on those structures, each with a search for lower electronic states, in x2c-TZVPPall (quadruple zeta from K on) with added diffuse functions, and with no counterpoise correction. Open shells are unrestricted, and so is a singlet where that lowers it. Each species has the spin that is lowest in ωB97M-V, which is the main method. ωB97M(2) is a double hybrid. Its second-order term can fail badly for a partly filled d shell, above all in the first row.", "CCSD(T)": "On restricted Hartree–Fock orbitals, in x2c-TZVPPall, plus MP2's change on going to x2c-QZVPPall with added diffuse functions. Hf to Hg instead have cc-pwCVTZ-PP and cc-pwCVQZ-PP, with core potentials. The valence is correlated, with any shells just under it, and the rest is frozen. It isn't extrapolated to a complete basis.", "thermal_terms": "An ideal gas at 1 bar, of rigid rotors with PBE0-D3(BJ)'s unscaled harmonic vibrations. The entropy of modes under about 100 cm⁻¹ is damped by Grimme's formula. Only one conformer counts, so entropies and free energies of floppy molecules are rough. All the methods share these terms, and the spin–orbit shift.", "charges_and_bond_orders": "Intrinsic charges and spin populations come from the DFT code's own form of intrinsic atomic orbitals, and bond orders are Wiberg–Mayer indices in similar orbitals.", "spin_orbit_coupling": "Its shift is that of self-consistent two-component PBE0, in a triple-zeta basis with spin–orbit core potentials on heavy atoms. A light degenerate radical has its first-order lowering instead, and a free F, Cl or Br atom has its hydride's shift plus that lowering (an atom's from the DFT code's built-in PBE atom)."}, "check_against_measurements": "On 25 measured binding enthalpies of neutral ligands (mostly CO on transition metals, and amines and ethers on group 13), ωB97M-V is off by a mean of 13 kJ/mol (12%), and misses the marks that were set beforehand. Its changes between like molecules are 52% off, and 23 of the 27 clear ones have the right sign. The other methods' mean errors are PBE0-D3(BJ) 14% (a miss), r²SCAN-D4 17% (a miss), ωB97M(2) 27% (a miss), CCSD(T) 9.9% on 18. CCSD(T)'s leaves out 2 cases with a free Cu atom or opposed spins, withheld by a rule made after this check showed that such values can be far off.", "check_of_the_search": "Of 139 random reactions that were searched again, with 2.5 times the effort and other random starts, 0 of 263 species and 2 of 32 saddles came out over 4 kJ/mol lower. The largest fall in a barrier was 41 kJ/mol (13%). The reaction enthalpies moved by a mean of 0.1 kJ/mol (0.04%). That leaves out 1 whose repeat hadn't ended.", "products_less_reactants": {"enthalpy_at_298_K_kJ_per_mol": {"ωB97M-V": 92.7, "PBE0-D3(BJ)": 104.8, "r²SCAN-D4": 109.1, "ωB97M(2)": 103.0, "CCSD(T)": 94.7}, "agreement": "The 5 values agree on its sign. They span 16 kJ/mol, or 18% of ωB97M-V's.", "its_parts_kJ_per_mol": {"ωB97M-V electronic energy": 99.2, "spin–orbit shift": -1.2, "PBE0-D3(BJ) zero-point energy": -7.2, "heating to 298 K": 1.9}, "PBE0-D3(BJ)_entropy_at_298_K_J_per_mol_K": 146, "ωB97M-V_Gibbs_energy_at_1_bar_kJ_per_mol": {"298 K": 49, "500 K": 18, "700 K": -12}, "D3(BJ)_dispersion's_part_of_PBE0's_value_kJ_per_mol": 10.1}, "the_broken_bond_in_PBE0-D3(BJ)": {"ligand": "N2", "distances_Å": {"W–N": 2.115}, "bond_order": 0.49, "relaxed_force_constant_N_per_m": 155, "ligand's_intrinsic_charge_e": 0.01, "ligand's_Bader_charge_e": -0.19, "electronic_energy_to_part_the_unrelaxed_fragments_kJ_per_mol": 118, "their_relaxation_afterwards_kJ_per_mol": {"the rest": -6, "the ligand": -1}}, "ceilings_on_the_rate": {"method": "A rough ceiling, as no path was searched: the equilibrium constant, times the rate at which the two products would rejoin if every collision of hard spheres 5 Å across did so, and at most kT/h. A barrier to rejoining, a change of spin or the need to line up makes the real rate lower, perhaps by powers of ten. It's the forward rate alone, in the high-pressure limit, so a small molecule at a reactor's pressure can be far slower, and a surface far faster. The rates aren't checked against measurements, and an error of 10 kJ/mol changes one 8-fold at 300 °C. The methods share their entropies, whose error can be tenfold too, and isn't in the spread.", "200 °C": {"log10_of_the_rate_per_s": {"ωB97M-V": 7.4, "PBE0-D3(BJ)": 6.1, "r²SCAN-D4": 5.6, "ωB97M(2)": 6.3, "CCSD(T)": 7.2}, "spread_across_methods_in_powers_of_ten": 1.8, "in_ωB97M-V": {"set_by": "the products' parting", "ΔH_kJ_per_mol": 91, "log10_of_the_prefactor_of_exp(−ΔH/RT)_per_s": 17.5}}, "300 °C": {"log10_of_the_rate_per_s": {"ωB97M-V": 9.2, "PBE0-D3(BJ)": 8.1, "r²SCAN-D4": 7.7, "ωB97M(2)": 8.2, "CCSD(T)": 9.0}, "spread_across_methods_in_powers_of_ten": 1.5, "in_ωB97M-V": {"set_by": "the products' parting", "ΔH_kJ_per_mol": 90, "log10_of_the_prefactor_of_exp(−ΔH/RT)_per_s": 17.4}}, "400 °C": {"log10_of_the_rate_per_s": {"ωB97M-V": 10.4, "PBE0-D3(BJ)": 9.5, "r²SCAN-D4": 9.1, "ωB97M(2)": 9.6, "CCSD(T)": 10.2}, "spread_across_methods_in_powers_of_ten": 1.3, "in_ωB97M-V": {"set_by": "the products' parting", "ΔH_kJ_per_mol": 89, "log10_of_the_prefactor_of_exp(−ΔH/RT)_per_s": 17.3}}}, "species": [{"species": "W(CO)5(N2)", "name": "pentacarbonyl(dinitrogen)tungsten", "formula": "C5N2O5W", "spin": "singlet", "spins_tried": ["singlet", "triplet", "quintet"], "starts_relaxed": {"by the learned potential": 28, "by DFT, until clearly higher": 3}, "in_PBE0-D3(BJ)": {"bonds_to_the_centre": [{"ligand": "CO", "count": 1, "distances_Å": {"W–C": 1.999}, "bond_order": 0.97, "relaxed_force_constant_N_per_m": 293, "ligand's_intrinsic_charge_e": -0.05}, {"ligand": "CO", "count": 4, "distances_Å": {"W–C": 2.045}, "bond_order": 0.83, "relaxed_force_constant_N_per_m": 239, "ligand's_intrinsic_charge_e": -0.04}, {"ligand": "N2", "count": 1, "distances_Å": {"W–N": 2.115}, "bond_order": 0.49, "relaxed_force_constant_N_per_m": 155, "ligand's_intrinsic_charge_e": 0.01}], "angles_degrees": {"C–W–C": [89, 90, 178], "C–W–N": [91, 180]}, "centre's_charge_e": {"intrinsic": 0.21, "Bader": 1.56}, "dipole_moment_D": 1.47, "highest_filled_level_eV": -7.0, "orbital_gap_eV": 4.84, "zero_point_energy_kJ_per_mol": 131.7, "entropy_at_298_K_J_per_mol_K": 489, "strongest_harmonic_infrared_bands_[cm⁻¹,km/mol]": [[395, 133], [606, 116], [2081, 5659], [2189, 253], [2351, 290]], "atoms_Å": "W 0.000 0.000 0.000; C 0.127 1.231 -1.570; O 0.199 1.935 -2.467; C -1.613 -0.898 -0.878; O -2.508 -1.376 -1.394; C -1.244 1.344 0.910; O -1.934 2.112 1.389; C 1.249 -1.301 -0.964; O 1.945 -2.004 -1.527; C 1.618 0.941 0.824; O 2.520 1.485 1.256; N -0.134 -1.303 1.660; N -0.204 -1.980 2.524"}}, {"species": "W(CO)5", "name": "pentacarbonyltungsten", "formula": "C5O5W", "spin": "singlet", "spins_tried": ["singlet", "triplet", "quintet"], "starts_relaxed": {"by the learned potential": 42, "by DFT, until clearly higher": 4}, "in_PBE0-D3(BJ)": {"bonds_to_the_centre": [{"ligand": "CO", "count": 4, "distances_Å": {"W–C": 2.04}, "bond_order": 0.85, "relaxed_force_constant_N_per_m": 238, "ligand's_intrinsic_charge_e": -0.05}, {"ligand": "CO", "count": 1, "distances_Å": {"W–C": 1.928}, "bond_order": 1.28, "relaxed_force_constant_N_per_m": 385, "ligand's_intrinsic_charge_e": -0.04}], "angles_degrees": {"C–W–C": [89, 90, 178, 179]}, "centre's_charge_e": {"intrinsic": 0.23, "Bader": 1.46}, "dipole_moment_D": 2.82, "highest_filled_level_eV": -6.98, "orbital_gap_eV": 3.47, "zero_point_energy_kJ_per_mol": 109.6, "entropy_at_298_K_J_per_mol_K": 443, "strongest_harmonic_infrared_bands_[cm⁻¹,km/mol]": [[397, 120], [589, 36], [621, 58], [2041, 1027], [2072, 4832]], "atoms_Å": "W 0.000 0.000 0.000; C 0.939 -1.096 -1.442; O 1.513 -1.698 -2.220; C -0.891 1.103 1.466; O -1.339 1.726 2.309; C 1.702 0.277 0.862; O 2.717 0.443 1.375; C -0.261 -1.689 1.114; O -0.358 -2.623 1.759; C 0.305 1.697 -1.091; O 0.524 2.650 -1.675"}}, {"species": "N2", "name": "nitrogen", "formula": "N2", "smiles": "N#N", "spin": "singlet"}], "run_times": ["search over shapes, conformers and spins, with the learned potential OrbMol-v2, 3 runs (2 to 13 atoms): 12 to 158 s each on 4 vCPUs (AMD EPYC).", "PBE0-D3(BJ) relaxations and vibrations, in the DFT code, 2 runs (11 to 13 atoms): 1,186 to 1,379 s each on 8 vCPUs (AMD EPYC).", "single points in four functionals, with PBE0's charges and bond orders, in the DFT code, 2 runs (11 to 13 atoms): 166 to 186 s each on 8 vCPUs (AMD EPYC).", "PBE0-D3(BJ) relaxations and vibrations, in the DFT code (2 atoms): 4 s on 4 vCPUs (AMD EPYC).", "single points in four functionals, with PBE0's charges and bond orders, in the DFT code (2 atoms): 9 s on 4 vCPUs (AMD EPYC).", "PBE0 single points without and with spin–orbit coupling, in the DFT code, 2 runs (11 to 13 atoms): 8 to 11 s each on 8 vCPUs (AMD EPYC).", "CCSD(T) in a triple-zeta basis, and MP2 in a quadruple-zeta one, in the DFT code (13 atoms): 780 s on 32 vCPUs (AMD EPYC).", "CCSD(T) in a triple-zeta basis, and MP2 in a quadruple-zeta one, in the DFT code (11 atoms): 418 s on 16 vCPUs (AMD EPYC).", "PBE0 single points without and with spin–orbit coupling, in the DFT code (2 atoms): 3 s on 4 vCPUs (AMD EPYC).", "CCSD(T) in a triple-zeta basis, and MP2 in a quadruple-zeta one, in the DFT code (2 atoms): 3 s on 4 vCPUs (AMD EPYC).", "PBE0-D3(BJ) single points of the two unrelaxed fragments, in the DFT code (11 atoms): 12 s on 8 vCPUs (AMD EPYC)."]}